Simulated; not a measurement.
{"material": "amorphous SiO₂/largely crystalline HfO₂ with an oxide layer of Rb, at 10.9×10¹⁴ cations/cm²", "family": "thinner and thicker dipole layers between amorphous silica and largely crystalline hafnia", "design": {"dopant": "Rb", "codopant": null, "share": 50, "cations": 12}, "added_cations_1e14_per_cm2": {"Rb": 10.88}, "method": "Learned potentials made this structure. NEP89 quenched the two films, and PET-MAD relaxed them, and then, with every mass set to 25 u, melted the middle of the stack at 5000 K, held it at 3200 K for 4.5 ps, cooled it to 1400 K in 9 ps and then to 100 K, and relaxed it. r²SCAN at 500 eV (PAW, Γ point, dipole correction) then relaxed it for up to 12 steps, towards 0.12 eV/Å. Atoms tagged 0 stayed where the potentials put them, and those tagged 2 moved as one body. The undoped stacks' and crystalline oxides' values were calculated beforehand in the DFT code, with the same PAW files. A threshold shift is the vacuum step of a blank, which is the same stack with a layer of HfO₂, less this stack's. The blank's layer has as many cations as this one. What HSE06 adds to the blank is taken from a blank with eight. No cell was tested for whether bonds still join the silica to the hafnia.", "check_against_measurements": "At this dose the method failed its check. With La, Al and Y, mean shifts from the blank were 0.37 V off, where predicting no shift gives 0.29, though the three came out in the measured order. From the stack with no layer, which wasn't the check's zero, they were 0.20 V off. The measured values were interpolated or scaled from other doses, and the other elements and quantities are unchecked at this one. No measured shift was compared for Rb.", "limits": "There is no silicon channel, gate metal or fixed charge, and the layer was put at the interface by hand. The potentials have no explicit long-range electrostatics. PET-MAD's energies favour large dipoles more than r²SCAN's do, so it probably exaggerates differences between layers. The slab's free faces can set its gap. The melt's height is fixed by an assumed volume for each oxide, which the added thickness mostly repeats.", "note": "This is one small glass. Its step scatters from glass to glass by 0.6 to 1.2 V, depending on the layer, so only the mean of many is a prediction. A state's shares are as the DFT code divides it among the atoms, and another division would give other shares.", "zero_of_the_shifts": "The blank only adds HfO₂ to HfO₂, which should shift nothing, yet its vacuum step lies 0.41 ± 0.05 V from that of the stack with no layer, for an unknown cause. So the zero of these shifts is unsure by about that much, and those from the blank were mostly more negative than the measured ones.", "threshold_shift_of_all_cells_V": {"mean": -2.973, "standard_error": 0.124, "cells": 98, "mean_from_the_stack_with_no_layer": -2.576}, "r2SCAN": {"vacuum_step_hafnia_less_silica_eV": 1.31, "slab_gap_eV": 2.766, "highest_filled_state_shares": {"O": 0.95, "Si": 0.0, "Hf": 0.05, "Rb": 0.0}, "lowest_empty_state_shares": {"O": 0.65, "Si": 0.2, "Hf": 0.0, "Rb": 0.14}, "threshold_shift_V": -3.141, "largest_force_left_eV_per_angstrom": 0.254, "dopants": {"Rb": {"effective_coordination_number": 5.12, "oxygen_bond_angstrom": 2.859, "share_of_its_oxygens_on_Si": 0.5, "share_of_its_oxygens_on_Hf": 0.55}}, "Si_O_Si_bridges": 44, "oxygens_on_one_Si": 8, "O_O_bonds": 0}, "structure_from_the_learned_potentials": {"cell_angstrom": [10.5, 10.5, 31.0], "elements": "O Si O Si O O O Si Si Si Si O O O O O O O Si O O O O O O O O Si Si O O O Si Si Si Si O O O O O Si O Si Si O O Si O O O Si Si Si O O Si O O O O O O O O O O Si Si O O Si O O O Hf Hf O O O O Hf Hf O O Hf O O O Hf Hf O Hf O O O O O O Hf Hf Hf O Hf Hf O O O O O O O O O Hf Hf Hf O O O O Hf Hf O O O Hf O O Hf O Hf Hf O Hf O O O O Hf O O O O O Rb Rb Rb Rb O O Rb O Rb Rb Rb Rb O Rb O Rb Rb", "tags": "000111001000100001110011001000101100001100001110000111111100111110111110122111221122221221111121112222111211111111122221222222111121212122122222111111111111111111", "positions_angstrom": [[5.39, 8.342, 5.977], [2.246, 3.444, 6.061], [2.34, 6.485, 8.045], [2.164, 8.797, 11.797], [9.16, 5.307, 10.818], [9.761, 10.222, 14.608], [1.194, 2.421, 5.343], [0.856, 8.887, 6.559], [7.821, 4.61, 10.197], [4.861, 2.137, 6.675], [2.404, 6.354, 6.416], [0.125, 1.775, 7.668], [4.472, 10.451, 14.767], [1.341, 10.381, 6.122], [5.27, 7.155, 8.292], [6.27, 3.005, 6.687], [5.158, 4.375, 8.536], [3.213, 3.562, 10.192], [3.205, 9.518, 14.552], [2.863, 8.446, 15.673], [3.773, 2.955, 5.768], [7.704, 4.504, 8.571], [9.856, 10.057, 10.396], [3.962, 5.805, 11.266], [3.962, 6.274, 6.047], [1.108, 8.76, 8.157], [2.251, 7.784, 10.509], [6.443, 4.4, 7.54], [5.823, 9.786, 6.59], [7.312, 9.922, 6.002], [7.419, 0.571, 10.451], [1.628, 7.661, 5.821], [6.753, 6.55, 14.405], [6.9, 1.964, 11.175], [0.986, 2.712, 8.648], [5.941, 8.342, 9.148], [6.418, 5.698, 6.548], [5.719, 9.681, 8.219], [2.053, 10.191, 10.957], [0.785, 8.824, 12.71], [4.353, 1.982, 8.226], [0.433, 1.247, 6.165], [5.031, 0.62, 6.117], [8.786, 10.09, 6.554], [0.636, 0.497, 10.851], [5.394, 7.914, 10.663], [3.336, 8.779, 12.926], [1.553, 7.498, 9.058], [9.752, 8.802, 6.291], [9.444, 0.815, 5.702], [1.853, 4.984, 5.726], [2.914, 4.562, 11.498], [0.161, 5.227, 10.196], [5.429, 6.428, 11.422], [1.133, 1.729, 9.944], [3.097, 3.914, 12.909], [0.456, 10.249, 13.622], [5.526, 2.452, 10.437], [0.121, 3.906, 9.295], [8.699, 10.322, 8.17], [7.546, 8.579, 9.637], [6.588, 5.506, 10.741], [7.427, 7.968, 14.486], [0.221, 6.653, 9.44], [0.291, 0.91, 12.394], [2.088, 3.343, 7.66], [1.358, 5.113, 11.28], [8.373, 10.018, 9.68], [4.533, 3.123, 9.36], [7.98, 3.124, 10.805], [6.69, 1.813, 12.716], [5.295, 6.881, 6.69], [8.408, 8.016, 21.595], [7.73, 0.551, 25.653], [7.402, 9.301, 23.84], [0.194, 5.962, 21.343], [8.117, 7.046, 19.681], [6.615, 3.74, 17.107], [10.171, 0.556, 25.602], [4.874, 9.308, 23.643], [6.3, 5.637, 19.625], [7.807, 5.177, 16.548], [1.04, 4.051, 24.128], [2.479, 4.05, 25.655], [4.921, 7.556, 25.602], [8.876, 5.801, 25.228], [4.75, 1.862, 18.564], [7.73, 4.051, 25.657], [2.153, 2.301, 23.84], [7.807, 2.281, 21.593], [10.101, 4.092, 19.021], [0.327, 10.411, 19.545], [5.368, 5.568, 21.46], [6.277, 0.842, 22.015], [2.48, 0.55, 25.654], [9.402, 4.092, 17.18], [0.862, 0.266, 22.063], [9.498, 2.588, 20.366], [7.402, 2.303, 23.841], [3.625, 5.801, 25.229], [3.626, 9.3, 25.228], [6.29, 4.053, 24.13], [9.05, 5.255, 20.409], [5.51, 3.742, 18.758], [10.051, 9.219, 21.29], [2.152, 9.301, 23.84], [2.801, 1.863, 20.673], [5.939, 7.519, 21.872], [3.682, 4.433, 18.364], [1.178, 4.228, 21.8], [8.535, 0.171, 21.279], [4.617, 3.654, 20.727], [6.743, 4.026, 22.085], [0.865, 7.692, 22.036], [4.791, 1.428, 20.506], [1.039, 0.551, 24.129], [8.876, 2.302, 25.23], [10.171, 4.057, 25.599], [10.125, 2.308, 23.644], [10.06, 7.693, 19.803], [7.731, 7.551, 25.654], [1.04, 7.552, 24.126], [8.876, 9.301, 25.229], [2.48, 7.55, 25.652], [10.124, 9.31, 23.643], [10.124, 5.81, 23.643], [6.79, 9.373, 21.248], [5.055, 9.995, 20.254], [1.05, 5.443, 19.513], [2.68, 4.129, 20.158], [2.152, 5.8, 23.84], [0.794, 1.5, 20.544], [6.29, 7.551, 24.128], [5.906, 6.142, 15.734], [6.289, 0.551, 24.128], [7.919, 5.337, 14.489], [7.403, 5.8, 23.842], [10.171, 7.556, 25.599], [7.245, 8.821, 19.363], [3.625, 2.3, 25.23], [4.875, 2.307, 23.646], [4.92, 4.055, 25.601], [4.921, 0.553, 25.6], [4.874, 5.81, 23.645], [3.501, 5.902, 20.859], [9.015, 7.549, 12.346], [3.811, 7.123, 18.302], [2.542, 1.324, 17.146], [5.324, 2.873, 14.83], [5.821, 6.504, 12.997], [8.278, 6.693, 17.686], [0.053, 8.462, 17.076], [1.201, 2.916, 18.983], [3.668, 1.408, 12.342], [6.273, 9.651, 12.883], [3.245, 8.634, 21.487], [6.165, 9.015, 16.673], [1.917, 0.067, 14.297], [8.324, 0.814, 18.3], [6.758, 2.376, 19.952], [3.28, 5.97, 14.711], [9.198, 2.873, 13.678]]}, "structure_after_r2SCAN": {"cell_angstrom": [10.5, 10.5, 31.0], "elements": "O Si O Si O O O Si Si Si Si O O O O O O O Si O O O O O O O O Si Si O O O Si Si Si Si O O O O O Si O Si Si O O Si O O O Si Si Si O O Si O O O O O O O O O O Si Si O O Si O O O Hf Hf O O O O Hf Hf O O Hf O O O Hf Hf O Hf O O O O O O Hf Hf Hf O Hf Hf O O O O O O O O O Hf Hf Hf O O O O Hf Hf O O O Hf O O Hf O Hf Hf O Hf O O O O Hf O O O O O Rb Rb Rb Rb O O Rb O Rb Rb Rb Rb O Rb O Rb Rb", "tags": "000111001000100001110011001000101100001100001110000111111100111110111110122111221122221221111121112222111211111111122221222222111121212122122222111111111111111111", "positions_angstrom": [[5.39, 8.342, 5.977], [2.246, 3.444, 6.061], [2.34, 6.485, 8.045], [2.137, 8.72, 11.677], [9.144, 5.339, 10.812], [9.699, 10.013, 14.406], [1.194, 2.421, 5.343], [0.856, 8.887, 6.559], [7.793, 4.634, 10.222], [4.861, 2.137, 6.675], [2.404, 6.354, 6.416], [0.125, 1.775, 7.668], [4.496, 10.065, 14.625], [1.341, 10.381, 6.122], [5.27, 7.155, 8.292], [6.27, 3.005, 6.687], [5.158, 4.375, 8.536], [3.198, 3.587, 10.158], [3.169, 9.237, 14.378], [2.702, 8.122, 15.404], [3.773, 2.955, 5.768], [7.704, 4.504, 8.571], [9.837, 10.07, 10.36], [3.976, 5.758, 11.386], [3.962, 6.274, 6.047], [1.108, 8.76, 8.157], [2.333, 7.706, 10.433], [6.443, 4.4, 7.54], [5.823, 9.786, 6.59], [7.312, 9.922, 6.002], [7.402, 0.586, 10.418], [1.628, 7.661, 5.821], [6.622, 6.381, 14.435], [6.872, 1.953, 11.192], [0.986, 2.712, 8.648], [5.941, 8.342, 9.148], [6.418, 5.698, 6.548], [5.719, 9.681, 8.219], [2.016, 10.107, 10.82], [0.732, 8.735, 12.524], [4.353, 1.982, 8.226], [0.433, 1.247, 6.165], [5.031, 0.62, 6.117], [8.786, 10.09, 6.554], [0.63, 0.472, 10.804], [5.35, 7.934, 10.638], [3.307, 8.634, 12.756], [1.553, 7.498, 9.058], [9.752, 8.802, 6.291], [9.444, 0.815, 5.702], [1.853, 4.984, 5.726], [2.9, 4.528, 11.515], [0.146, 5.238, 10.196], [5.419, 6.472, 11.444], [1.155, 1.721, 9.926], [2.99, 3.746, 12.864], [0.449, 10.108, 13.491], [5.515, 2.456, 10.424], [0.121, 3.906, 9.295], [8.699, 10.322, 8.17], [7.54, 8.573, 9.607], [6.543, 5.523, 10.719], [7.393, 7.68, 14.905], [0.219, 6.653, 9.417], [0.331, 0.86, 12.356], [2.088, 3.343, 7.66], [1.355, 5.131, 11.271], [8.354, 10.011, 9.681], [4.527, 3.133, 9.36], [7.927, 3.149, 10.848], [6.604, 1.71, 12.712], [5.295, 6.881, 6.69], [7.682, 7.646, 21.397], [7.023, 0.16, 25.285], [6.695, 8.91, 23.471], [-0.352, 5.569, 21.021], [7.338, 6.457, 19.74], [5.971, 3.257, 16.83], [9.464, 0.164, 25.234], [4.166, 8.916, 23.275], [5.546, 5.206, 19.333], [7.289, 4.579, 16.345], [0.332, 3.659, 23.76], [1.772, 3.658, 25.287], [4.213, 7.164, 25.233], [8.168, 5.41, 24.86], [3.989, 1.526, 18.096], [7.023, 3.659, 25.289], [1.445, 1.909, 23.472], [7.02, 1.906, 21.219], [9.277, 3.796, 18.681], [-0.439, 10.014, 19.175], [4.505, 5.15, 21.135], [5.501, 0.439, 21.605], [1.773, 0.158, 25.286], [8.778, 3.306, 16.74], [0.151, -0.116, 21.68], [8.687, 2.217, 19.953], [6.695, 1.911, 23.473], [2.917, 5.409, 24.861], [2.918, 8.908, 24.86], [5.582, 3.661, 23.761], [8.429, 4.793, 20.386], [4.756, 3.431, 18.414], [9.343, 8.815, 21.003], [1.445, 8.91, 23.472], [2.043, 1.374, 20.15], [5.265, 7.067, 21.377], [2.962, 4.145, 17.932], [0.518, 3.725, 21.383], [7.795, -0.213, 20.898], [3.817, 3.239, 20.306], [5.934, 3.63, 21.703], [0.241, 7.34, 21.69], [4.062, 1.02, 20.025], [0.331, 0.16, 23.761], [8.169, 1.91, 24.862], [9.464, 3.665, 25.23], [9.418, 1.917, 23.276], [9.321, 7.208, 19.632], [7.023, 7.159, 25.286], [0.332, 7.16, 23.758], [8.168, 8.909, 24.861], [1.772, 7.158, 25.284], [9.416, 8.919, 23.274], [9.416, 5.418, 23.275], [6.108, 8.998, 20.837], [4.442, 9.594, 19.69], [0.326, 5.059, 19.106], [1.885, 3.668, 19.728], [1.445, 5.408, 23.472], [-0.007, 1.125, 20.18], [5.582, 7.16, 23.76], [5.605, 5.816, 15.553], [5.582, 0.159, 23.76], [7.709, 5.105, 14.374], [6.695, 5.409, 23.474], [9.464, 7.165, 25.231], [6.716, 8.244, 19.043], [2.918, 1.909, 24.862], [4.167, 1.915, 23.278], [4.213, 3.664, 25.233], [4.213, 0.161, 25.232], [4.166, 5.418, 23.276], [2.634, 5.485, 20.551], [9.584, 6.8, 13.33], [2.273, 6.877, 18.204], [1.61, 0.583, 17.084], [4.477, 2.201, 14.99], [5.908, 6.687, 12.961], [7.982, 5.548, 17.882], [-1.32, 8.115, 17.12], [0.382, 2.568, 18.625], [3.736, 1.197, 12.146], [6.838, 9.554, 13.178], [2.564, 8.424, 21.173], [5.183, 8.515, 16.912], [1.916, -0.123, 14.171], [7.502, 0.628, 17.83], [5.968, 1.999, 19.568], [2.98, 5.447, 15.037], [9.03, 2.472, 13.948]]}, "run_times": ["melt and quench of 2 cells with the learned potential PET-MAD, 64 runs (162 atoms): 3,650 to 7,437 s each on 4 vCPUs (AMD EPYC).", "r²SCAN relaxation, 106 runs (162 atoms): 187 to 972 s each on 16 vCPUs (AMD EPYC, Intel Xeon).", "HSE06 single point, 4 runs (162 atoms): 448 to 1,031 s each on 16 vCPUs (AMD EPYC, Intel Xeon).", "r²SCAN relaxation (162 atoms): 435 s on 16 vCPUs (AMD EPYC)."]}